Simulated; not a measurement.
{"formula": "ScZrCoNi", "space_group": "F-43m", "property": "magnetocrystalline anisotropy and orbital moments", "method": {"name": "r²SCAN with spin–orbit coupling, in the projected form, by second variation, summed by tetrahedra, without the spins' canting", "program": "dft", "known_error": "On 20 ferromagnetic metals in our tests, given their measured structures and orders, it had the measured easy direction for 16 and the anisotropy constant within a factor of two for 10, but another order can reverse its sign. r²SCAN has no unique form for spins that can tilt. On 60 random magnets with small cells, in the DFT code but with smearing, older PAW data and coarser k-meshes, the spin–orbit part in its multicollinear form, which we trust less, differed from the projected form's by a median of 21%, and had the other sign for 6."}, "notes": ["The anisotropy is for 0 K, and includes the dipolar energy. We haven't tested the orbital moments against measurements.", "The remaining notes are on the crystal's structure and ground state.", "r²SCAN puts the magnetic metals Cr, Fe and Co too low in energy beside many of their compounds, so one that has been made can seem unstable, most of all where that element is among its competing phases.", "r²SCAN can give a metal moments that are too large, or that the real one lacks, and can choose the wrong order."], "caution": "The crystal's structure or ground state is in some doubt; see the notes after the results.", "values": {"anisotropy_constant_MJ_per_m3": -0.11, "anisotropy_energy_meV_per_magnetic_atom": -0.021, "easy_plane_at_right_angles_to": "c", "direction_is_clear_of_the_k_point_error": true, "orbital_moments_μB": {"spins along c": {"Sc": -0.009, "Zr": -0.002, "Co": 0.05, "Ni": 0.039}, "spins along a": {"Sc": -0.01, "Zr": 0.002, "Co": 0.051, "Ni": 0.034}}}, "structure": {"cell": {"a": 6.364}, "sites": [["Sc", "4a", 0, 0, 0], ["Zr", "4b", 0.5, 0.5, 0.5], ["Co", "4c", 0.25, 0.25, 0.25], ["Ni", "4d", 0.75, 0.75, 0.75]], "relaxed_in": "r²SCAN", "starting_structure": "a calculated one from the Alexandria database"}, "ground_state": {"method": "r²SCAN", "program": "dft", "energy_above_hull_meV_per_atom": 59, "magnetic_order": "antiferromagnetic", "kind_of_order_is_decided_in_this_method": false}, "notes_on_the_results": {"notes": ["In the calculated order, spins are opposed in 1/6 of the Co–Ni pairs at 3.18 Å and in 1/3 of the Co–Co pairs at 4.50 Å. The real crystal's pattern can be another.", "Spin–orbit coupling is added to the collinear state by second variation. In r²SCAN the spin moments within atomic spheres are Sc ±0.13 and 0.00; Zr ±0.08 and 0.00; Co ±1.48; Ni ±0.56 μB. The magnetic atoms are taken to be those of Co and Ni.", "The spins lie in the plane at right angles to c. Along c they cost 0.0212 meV per magnetic atom more, so K = −0.105 MJ/m³, to within about 0.007 from the k-points and how they are summed. The order has less symmetry than the crystal, and this is for the domain whose spins are reversed by the shortest step along c and kept by that along a.", "In meV per magnetic atom, the energy along a less that along c is made of −0.0142 from spin–orbit coupling in second variation with smearing, +0.0002 from removing the smearing and −0.0072 from the dipolar fields between the atoms (without a sample's shape). Half the change in each element's spin–orbit energy is Sc +0.0076, Zr −0.0148, Co +0.0028, Ni −0.0095. That splits what two elements cause together equally between them, and would add up to the first part if second order were exact.", "Orbital moments are means over a site's atoms, projected on orthogonalised (Löwdin) atomic orbitals, in second variation, and positive where parallel to the atom's spin.", "The dipolar part is summed over the spin density of the run without spin–orbit coupling. It leaves out each atom's field on itself, taking an atom to be all the points that lie nearest to it. With touching spheres as the atoms, it would be −0.0073 meV per magnetic atom, in place of −0.0072.", "In its projected form, r²SCAN sees the spin density only along the direction that is being tested, so a tilt of the spins away from that direction has no exchange field. Symmetry lets the spins cant when they lie along some of these directions. The projected form leaves out the energy of that canting, which can exceed the whole anisotropy, and reverse its sign.", "The finest k-mesh has 1,152 points. The directions' energies are summed on it by tetrahedra, which have no smearing but converge more slowly with the k-mesh. The density, the spin and orbital moments and the elements' shares have a Gaussian smearing of 0.1 eV. The PAW data and the cutoff, of 561 eV, are the defaults of the DFT code.", "The remaining notes are on the crystal's structure and ground state.", "The magnetic order is undecided, since the lowest states are too close to rank with confidence.", "In its magnetic order, a distortion strains the crystal by up to 1.5%, which is averaged out in the structure that is given."]}, "run_times": {"this_property": ["r²SCAN single point (16 atoms, 144 k-points, spin-polarised): 2.0 min on 4 vCPUs (Intel Xeon).", "NumPy and SciPy, dipolar sum over the spin density: 16 s on 4 vCPUs (Intel Xeon).", "r²SCAN single point with force-theorem magnetic anisotropy, continued from the converged state (16 atoms, 144 k-points, 1,152-point k-mesh for the non-self-consistent bands, spin-polarised): 13 min on 4 vCPUs (Intel Xeon).", "Together these used 61 vCPU-minutes."]}}